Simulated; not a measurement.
{"formula": "TiPt3", "space_group": "P6_3/mmc", "property": "plasma frequency and Fermi velocity", "method": {"name": "r²SCAN", "program": "The DFT code and BoltzTraP2 26.3.1", "known_error": "In our tests on 28 metals, its plasma frequencies missed the measured ones by 13% in the median and were mostly too high, most of all in the magnets Fe and FeSn, at 1.7 and 2.6 times the measured."}, "notes": ["BoltzTraP2 interpolated the bands from 12578 irreducible k-points. The sums over the Fermi surface are at 300 K, without spin–orbit coupling. The plasma frequency is Drude's, unscreened. All electrons are taken to have one mean free path λ, which isn't calculated. Correlations that make electrons heavier are left out.", "The remaining notes are on the crystal's structure and ground state.", "A crystal with this formula and space group has been made, but this one began from another, predicted structure, and needn't have the same arrangement of atoms."], "values": {"plasma_frequency_eV": 1.7, "rms_fermi_velocity_1e5_m_per_s": 2.86, "resistivity_times_mean_free_path_1e-16_ohm_m2": 62.7, "lowest_plasma_frequency_eV": 1.68, "highest_plasma_frequency_eV": 1.75, "resistivity_times_mean_free_path_along_best_axis_1e-16_ohm_m2": 48.0, "resistivity_times_mean_free_path_along_worst_axis_1e-16_ohm_m2": 74.0}, "structure": {"cell": {"a": 5.568, "c": 4.489}, "sites": [["Ti", "2c", "1/3", "2/3", 0.25], ["Pt", "6h", 0.8327, 0.6654, 0.25]], "relaxed_in": "r²SCAN", "starting_structure": "a calculated one from the Materials Project"}, "ground_state": {"method": "r²SCAN", "program": "dft", "energy_above_hull_meV_per_atom": 14, "magnetic_order": "none"}, "notes_on_the_results": {"notes": ["The plasma frequency is 1.68 eV in the ab plane and 1.75 along c, with a root mean square of 1.70. On their own k-mesh, these sums have 0.20 states per eV and atom at the Fermi level.", "The resistivity times λ is 74.0 × 10⁻¹⁶ Ω m² in the ab plane and 48.0 along c, with a harmonic mean of 62.7.", "The remaining notes are on the crystal's structure and ground state.", "The crystal lies 14 meV per atom above another structure of this formula, one from the Materials Project in space group P-3m1."]}, "run_times": {"this_property": ["r²SCAN single point with band energies, 2 runs (8 atoms, 441 k-points): 21 s (bands at 72 k-points) and 29 s (bands at 152 k-points) on 4 vCPUs (Intel Xeon).", "r²SCAN single point with band energies, 25 runs (8 atoms, 441 k-points): from 6 s (bands at 363 k-points) to 42 s (bands at 1,258 k-points) on 16 vCPUs, summing to 9.5 min.", "BoltzTraP2, band interpolation and Boltzmann transport, 5 runs (8 atoms, 8 bands): from 4 s (72 irreducible k-points) to 60 s (2,268 irreducible k-points) on 4 vCPUs (AMD EPYC), summing to 90 s.", "BoltzTraP2, band interpolation and Boltzmann transport, 2 runs (8 atoms, 8 bands): 4.1 min (6,240 irreducible k-points) and 17 min (12,578 irreducible k-points) on 32 vCPUs.", "Together these used 14 vCPU-hours."]}}